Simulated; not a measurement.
{"formula": "NbFe2Ni8", "space_group": "C2/m", "property": "Bader charges", "method": {"name": "r²SCAN, with Bader's analysis of the density", "program": "our DFT code", "known_error": "In our tests on over 100 crystals, our DFT code's and VASP's mean charges of an element differed by 0.01 e in the median, and by about 0.3 e at most, in perchlorates, where our DFT code's match a calculation with all the electrons."}, "notes": ["Sites are numbered by element in the order of the structure's list, and are given only where an element's atoms differ by 0.05 e or more.", "A Bader charge is not an oxidation state: in a salt it's usually smaller, and in an alloy it also counts how the atoms share the space.", "Our own script averages the atoms' charges, and gives any maximum of the density on a bond between two like atoms of a non-metal or metalloid to those atoms.", "Electrons between the atoms, as in an electride, count as an atom's unless the density has a maximum there.", "The remaining notes are on the crystal's structure and ground state.", "r²SCAN puts the magnetic metals Cr, Fe and Co too low in energy beside many of their compounds, so one that has been made can seem unstable, most of all where that element is among its competing phases.", "r²SCAN can give a metal moments that are too large, or that the real one lacks, and can choose the wrong order."], "structure": {"cell": {"a": 12.862, "b": 3.561, "c": 5.677, "beta": 105.8}, "sites": [["Nb", "2a", 0, 0, 0], ["Fe", "4i", 0.2761, 0, 0.3553], ["Ni", "4i", 0.0951, 0, 0.459], ["Ni", "4i", 0.1846, 0, 0.9141], ["Ni", "4i", 0.3588, 0, 0.8101], ["Ni", "4i", 0.4546, 0, 0.2798]], "relaxed_in": "r²SCAN", "starting_structure": "a calculated one from the Alexandria database"}, "values": {"mean_charges_e": {"Nb": 1.26, "Fe": 0.45, "Ni": -0.27}, "charges_of_unlike_sites_e": {"Ni1": -0.22, "Ni2": -0.24, "Ni3": -0.33, "Ni4": -0.29}, "mean_basin_volumes_Å3": {"Nb": 12.1, "Fe": 10.4, "Ni": 11.5}}, "ground_state": {"method": "r²SCAN", "program": "our DFT code", "energy_above_hull_meV_per_atom": 78, "magnetic_order": "ferromagnetic"}, "run_times": {"this_property": ["Our DFT code, r²SCAN single point with Bader charges (11 atoms, 800 k-points, spin-polarised): 1.9 min on 16 vCPUs (AMD EPYC)."]}}